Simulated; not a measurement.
{"formula": "KCrBr2F", "space_group": "P4/mmm", "property": "relaxed structure and formation energy", "method": {"name": "r²SCAN+U+rVV10 (U = 1 eV on Cr)", "program": "dft", "known_error": "On oxides and halides with a U in our tests, it missed measured formation enthalpies by 0.03 eV per atom and volumes by 2% on average. Its competing phases and elements may have used any of our builds. Put on one zero, their energies agreed within 0.13 meV per atom in nine of ten, but about one magnetic run in fifty ended in another state."}, "notes": ["A learned potential took the relaxation's first steps, and DFT finished it. No distortion of lower symmetry was looked for, except any that an order of spins or orbitals brings, so the crystal may be unstable against one.", "The hull is built from a list of measured and predicted phases of these elements, in the same method. Most of those were relaxed by a learned potential and then loosely by DFT, which in a few left the potential's cell as it was.", "The energies of the metals with a U, and of O₂, F₂ and Cl₂, each have a shift that is fitted to measured formation enthalpies.", "In our tests on fluorides of Cr and Co, the method favoured the metal's higher valence by about 0.2 eV per metal atom, which bears on the energy above the hull.", "The states at the Fermi level are averaged over about 0.1 eV.", "The formation energy is relative to bcc K, Cr's fitted energy, solid Br₂ and F₂'s fitted energy.", "Our list of phases has no other structure of this formula, so none was compared.", "r²SCAN+U+rVV10 can choose the wrong magnetic order, or give one to a crystal that really has none."], "caution": "Some of these results are doubtful; see the notes after them.", "values": {"formation_energy_eV_per_atom": -1.889, "energy_above_hull_meV_per_atom": 9, "band_gap_eV": 0.0, "states_at_fermi_level_per_eV_per_atom": 0.1, "unenhanced_sommerfeld_coefficient_mJ_per_K2_per_mol_of_atoms": 0.22, "density_g_per_cm3": 3.86, "volume_Å3_per_atom": 23.23, "magnetic_order": "antiferromagnetic", "kind_of_order_is_decided_in_this_method": true, "net_moment_μB_per_formula_unit": 0.0, "dimensions_of_bonding": 3, "is_polar": false, "nearest_neighbours_Å": {"Cr–F": 1.96, "Cr–Br": 2.72, "K–Br": 3.35}, "neighbours": {"K": "8 Br at 3.35 Å [KBr₈ cube]", "Cr": "2 F at 1.96 Å (180° apart) and 4 Br at 2.72 Å [CrF₂Br₄ octahedron]", "Br": "2 Cr at 2.72 Å (180° apart) and 4 K at 3.35 Å", "F": "2 Cr at 1.96 Å (180° apart)"}, "shortest_distances_of_other_pairs_Å": {"K–K": 3.93, "Cr–Cr": 3.93}, "lowest_mixture_of_other_formulas": [{"formula": "KCrBr3", "space_group": "Pnma", "share_of_atoms": 0.5, "formation_energy_eV_per_atom": -1.38, "structure_is_by_analogy": true}, {"formula": "CrF3", "space_group": "R-3c", "share_of_atoms": 0.267, "formation_energy_eV_per_atom": -3.045, "structure_is_from": "the Materials Project"}, {"formula": "KBr", "space_group": "Fm-3m", "share_of_atoms": 0.2, "formation_energy_eV_per_atom": -1.979, "structure_is_from": "the Materials Project"}, {"formula": "Cr", "share_of_atoms": 0.033}], "energy_above_that_mixture_meV_per_atom": 9}, "structure": {"cell": {"a": 5.439, "c": 3.926}, "sites": [["K", "1a", 0, 0, 0], ["Cr", "1d", 0.5, 0.5, 0.5], ["Br", "2e", 0, 0.5, 0.5], ["F", "1c", 0.5, 0.5, 0]], "relaxed_in": "r²SCAN+U+rVV10 (U = 1 eV on Cr)", "before_relaxation": {"source": "a calculated one from the Alexandria database", "space_group": "P4/mmm", "cell": {"a": 5.568, "c": 4.034}, "sites": [["K", "1a", 0, 0, 0], ["Cr", "1d", 0.5, 0.5, 0.5], ["Br", "2e", 0, 0.5, 0.5], ["F", "1c", 0.5, 0.5, 0]]}}, "notes_on_the_results": {"notes": ["Through its 4 Br and 2 F, Cr shares corners with 6 Cr (Cr–F/Br–Cr 180°). That count leaves out K.", "The lowest calculated mixture of competing phases rests on the fitted energy of Cr, with which that metal's compounds are usually off by 0.1 eV for each of its atoms, and seldom by over 0.3. Alloys and other metal-rich compounds of Cr are left out in r²SCAN+U+rVV10, and one of them might lower the mixture.", "The Cr ions lie on a symmetry axis and, by a rough count from the net moment, may have their d level partly filled, and no run started from a Jahn–Teller distortion that alternates from ion to ion. So r²SCAN+U+rVV10 could have missed a gap that needs such a distortion, or an order of the orbitals or charges.", "Occupations of the d shells' natural orbitals, out of 1 for each spin, with U = 1 eV on Cr: Cr, majority 0.99 × 3, 0.95, 0.23 and minority 0.13, 0.09, 0.05 × 2, 0.03.", "The electrons with a U may settle in several states, and this is the lowest that a search found in this cell.", "It has no gap, as the valence and conduction bands overlap, by at least 0.31 eV.", "The crystal comes out as a metal with its U, which suits insulators: a U favours moments, and an order of charges or orbitals that would open a gap can be missed."]}, "run_times": {"relaxation_and_ground_state": ["The learned potential PET-OMat, first guess at the structure, which DFT may not use (5 atoms): 5 s on 4 vCPUs (AMD EPYC).", "r²SCAN+U+rVV10 single point, 13 runs (spin-polarised): from 10 s (10 atoms, 36 k-points, light settings) to 26 s (10 atoms, 126 k-points, light settings) on 4 vCPUs (Intel Xeon), summing to 3.5 min.", "r²SCAN+U+rVV10 single point, 2 runs (10 atoms, spin-polarised): 7 s (160 k-points, light settings) and 11 s (392 k-points) on 16 vCPUs (Intel Xeon).", "r²SCAN+U+rVV10 search for the lowest filling of the orbitals, 2 runs (spin-polarised, light settings): 10 s (5 atoms, 36 k-points) and 13 s (10 atoms, 18 k-points) on 4 vCPUs (Intel Xeon).", "r²SCAN+U+rVV10 relaxation, 2 runs (spin-polarised): 11 s (5 atoms, 300 k-points, 5 steps) and 34 s (10 atoms, 392 k-points, 4 steps) on 16 vCPUs (Intel Xeon).", "r²SCAN+U+rVV10 single point with band energies, 3 runs (10 atoms, 392 k-points, spin-polarised): from 16 s (bands at 13 k-points) to 25 s (bands at 326 k-points) on 16 vCPUs (Intel Xeon), summing to 59 s.", "Together these used 48 vCPU-minutes."]}}